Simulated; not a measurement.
{"formula": "Sm2Rh3Ge5", "space_group": "Ibam", "property": "magnetic ground state among collinear orders", "method": {"name": "r²SCAN", "program": "our DFT code", "known_error": "On metals with no moment on V to Ni or in an f shell in our tests, it told rightly whether a magnet has a net moment or is an antiferromagnet in 4 of 7, gave moments to 7 of 18 that have no magnetic order, and made weak magnets' moments several times too large. Its competing phases and elements may have used any of our builds. Put on one zero, their energies agreed within 0.13 meV per atom in nine of ten, but about one magnetic run in fifty ended in another state."}, "notes": ["The moments are spins alone, and a site's is that within a sphere whose radius is about 0.4 of its atom's shortest bond.", "A label such as Rh1 counts that element's sites, in the structure's order.", "Sm is calculated as trivalent, with its 4f electrons held in the core, so their moment and levels are left out. Its PAW file is pslibrary's, regenerated with an added f projector that was set by agreement with VASP."], "caution": "Some of these results are doubtful; see the notes after them.", "structure": {"cell": {"a": 10.063, "b": 11.947, "c": 6.006}, "sites": [["Sm", "8j", 0.2303, 0.3666, 0], ["Rh", "4a", 0, 0, 0.25], ["Rh", "8j", 0.1068, 0.6411, 0], ["Ge", "4b", 0.5, 0, 0.25], ["Ge", "8g", 0, 0.2222, 0.25], ["Ge", "8j", 0.1607, 0.0991, 0]], "relaxed_in": "r²SCAN", "starting_structure": "a calculated one from the Materials Project"}, "values": {"magnetic_order_without_4f_moments": "antiferromagnetic", "kind_of_order_is_decided_in_this_method": false, "net_moment_without_4f_moments_μB_per_formula_unit": 0.0, "site_moments_without_4f_moments_μB": {"Rh1": [0.17, -0.17]}, "list_of_orders": [{"order": "the ground state's order (spins opposed in half of the Rh1–Rh1 pairs at 7.81 Å)", "energy_meV_per_magnetic_atom": -1.1}, {"order": "parallel spins", "energy_meV_per_magnetic_atom": 0}, {"order": "no moments", "energy_meV_per_magnetic_atom": 2.5}]}, "ground_state": {"method": "r²SCAN", "program": "our DFT code", "energy_above_hull_meV_per_atom": 0}, "notes_on_the_results": {"notes": ["By their coarse meshes of k-points, the list's energies can be several meV off.", "The crystal's relaxation began in space group C2/c with 20 atoms in the primitive cell, and ended within 0.03 Å of the higher symmetry of space group Ibam.", "The magnetic order is undecided, since the lowest states are too close to rank with confidence. The values are for one of them. Spins are parallel out to 6.01 Å, and opposed in half of the Rh1–Rh1 pairs at 7.81 Å and in half at 8.37 Å. The spins form alternating (110) layers, 7.7 Å apart. DFT often gives a metal weak moments, outside its 4f shells, that the real one lacks, so this one's may not be real. In the real crystal, ordered 4f spins can induce such weak moments, and set their order.", "This is the lowest state found from nine collinear starts. The list's distances and energies, per magnetic atom, are from rougher runs with fewer k-points, on the structure relaxed from parallel spins. With the two compared states relaxed and with the full k-points, this state lies 1.7 meV per magnetic atom below parallel spins. The atoms that count as magnetic here are 1/3 of the Rh."]}}